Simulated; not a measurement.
{"property": "migration barrier of a dopant or an impurity", "host": "WS2", "host_structure": "bulk 2H", "guest": "Mg", "defect": "interstitial Mg", "charge": 2, "unpaired_electrons": 0, "choice_of_charge": "Only this charge was tried. It needn't be the stable one at a given Fermi level.", "definition": "The highest point of the lowest path that was found on which the guest can travel without end in at least one direction, counted from the defect's lowest form (a form is a relaxed local minimum), at a fixed charge and spin. As for diffusion in equilibrium, the path needn't pass through that form, though a guest that starts there has to get out of it first. The guest may take a host atom's site while that atom stays beside it (within 3.3 Å for the lowest form, unless the path has a lower one, and about 4.7 Å on the way, or 0.3 Å more in the larger cell). It leaves out the energy to form the defect, and any trapping at others.", "method": "Plane-wave PAW DFT in our DFT code, on the host's measured lattice (Schutte et al., 1987, doi:10.1016/0022-4596(87)90057-0), with the supercell fixed and all atoms free, but for one far atom in each layer, whose two coordinates along the layer were fixed to keep the layers in register. Forms were relaxed from many starts and joined by climbing-image elastic bands, in r²SCAN at 420 eV, in 72 sites with one mean-value k-point. The search then went on from its low forms and hops in 192 sites with one mean-value k-point. In all it took 51 relaxations and 18 bands in r²SCAN. r²SCAN's barrier is from single points on the deciding structures, at 520 eV with 2×2×2 k-points. HSE06's adds to each of those the change from r²SCAN to HSE06 in the 72-site cell, where both relaxed the forms and the bands. HSE06 had no search of its own. The barrier has no spin polarisation. Single points at 420 eV, with the searches' k-points, then tested the lowest form and the highest saddle against r²SCAN's triplet and, if that lay under 2.5 eV above, against a start with opposite spins. Warnings about magnetism can come from those. A charged cell has a uniform background, and no correction, which would nearly cancel in a barrier. There is no zero-point, thermal, spin–orbit or added dispersion term.", "known_errors": "Against measured barriers of interstitials, r²SCAN missed 13 in covalent semiconductors, mostly silicon, by 0.11 eV on average (at worst 0.75 too low); 5 of H, Li and He in TiO₂, SnO₂ and In₂O₃ by 0.42 eV on average (at worst 1.15 too low); and 10 loosely measured ones, most in nitrides, by 0.43 eV on average (at worst 1.15 too low). HSE06 did about as well. None was of a halogen or in HfO₂, ZrO₂ or Al₂O₃, and a measured barrier can include trapping or be along a harder direction. The search can miss a lower form or path. A second one, with other random starts and twice the effort, moved 3 of 97 barriers by over 0.1 eV. VASP, on the same structures, came within 0.02 eV of 18 r²SCAN barriers of closed-shell defects in hosts with a gap, on average, and 0.11 at worst.", "migration_barrier_eV": {"r2SCAN": 1.12, "HSE06": 1.05}, "r2SCAN_barrier_is_for_travel": "within the (0 0 1) plane", "directions": {"about": "These are r²SCAN's as relaxed, and those by extent count from form A. Directions and planes are in the conventional cell, and stand for their equivalents, which together may span more dimensions than one path does. All but the lowest had a lighter search, and so are upper bounds.", "r2SCAN_barriers_by_extent_of_travel_eV": {"within the (0 0 1) plane": 1.12}}, "path": {"about": "Structures and energies here are r²SCAN's as relaxed, before the final single points, and energies count from form A. A letter stands for all of a form's copies by symmetry, and a hop may be taken either way. Up to five of the lowest forms are listed, with those on the path. Other atoms than those named may lie well off their sites.", "forms": {"A": {"r2SCAN_energy_eV": 0.0, "is": "Mg between the sites. Nearest to the guest are 6 S at 2.45 Å."}, "B": {"r2SCAN_energy_eV": 1.06, "is": "Mg between the sites. Nearest to the guest are 4 S at 2.22 to 2.34 Å."}}, "hops": [{"hop": 1, "between": ["A", "B"], "largest_moves": "Mg by 1.8 Å", "r2SCAN_energies_along_it_eV": [0.0, 0.16, 0.77, 1.12, 1.06], "is_the_highest": true}], "a_sequence_of_hops_that_repeats": [1, 1], "at_the_highest_saddle": "Nearest to the guest are 3 S at 2.21 to 2.29 Å and 1 S at 2.63 Å."}, "r2SCAN_as_relaxed_by_sites_in_the_supercell_eV": {"72": 1.19, "192": 1.12, "72, for the larger cell's form and saddle": 1.19}, "structures": {"about": "The cells are the host's measured ones. The atoms are those within 4.5 Å of the guest, in Å from it, as r²SCAN relaxed them. The saddle needn't lie beside the lowest form.", "space_group": "P6_3/mmc (194)", "conventional_cell_ang": [[3.153, 0.0, 0.0], [-1.577, 2.731, 0.0], [0.0, 0.0, 12.323]], "supercell_ang": [[12.612, 0.0, 0.0], [-6.306, 10.922, 0.0], [0.0, 0.0, 24.646]], "lowest_form": ["Mg 0.00 0.00 0.00", "S 0.00 1.85 1.61", "S 0.00 -1.85 -1.61", "S 1.60 -0.93 1.61", "S -1.60 0.93 -1.61", "S 1.60 0.92 -1.61", "S -1.60 -0.93 1.61", "W 1.59 0.91 3.16", "W -1.59 0.91 3.16", "W 1.59 -0.92 -3.16", "W 0.00 -1.84 3.16", "W -1.59 -0.92 -3.16", "W 0.00 1.83 -3.16", "S 3.15 1.82 1.57", "S -3.15 -1.82 -1.57", "S -3.15 1.82 1.57", "S 3.15 -1.82 -1.57", "S 0.00 3.64 -1.57", "S 0.00 -3.64 1.57"], "highest_saddle": ["Mg 0.00 0.00 0.00", "S -0.51 0.30 2.13", "S -0.41 -1.70 -1.47", "S 1.27 1.21 -1.46", "S -1.95 1.13 -1.35", "W -0.38 0.23 -2.98", "S 1.10 -2.43 1.87", "S 2.66 0.28 1.87", "S 2.74 -1.58 -1.38", "S -2.02 -2.44 1.88", "S 1.11 2.98 1.88", "W -0.47 -1.59 3.51", "W 1.15 1.21 3.52", "S -3.60 0.28 1.89", "S -2.03 2.99 1.89", "W 1.21 -2.52 -2.97", "W 2.79 0.22 -2.97", "S -3.56 -1.60 -1.36", "S -0.39 3.88 -1.35", "W -2.10 1.22 3.53", "W -2.02 -2.52 -2.97", "W 1.17 3.02 -2.96"]}, "warnings_in_any_run_including_those_set_aside": {"cutoff_below_recommended": "The cutoff of 420 eV is below the recommended 500 eV.", "neb_end_point": "The first end point has a residual force of 0.0617 eV/Å, so the barrier from this end point is underestimated.", "lost_moment": "An atom or the cell lost its initial magnetic moment."}, "run_times": ["a first look at one charge, with several r²SCAN relaxations side by side, in our DFT code (73 atoms): 245 s on 16 vCPUs (AMD EPYC).", "a stretch of the search, which is many r²SCAN relaxations and elastic bands, in our DFT code, 2 runs (73 to 193 atoms): 2,047 to 3,204 s each on 16 vCPUs (AMD EPYC).", "r²SCAN single point, in our DFT code, 2 runs (73 atoms): 20 to 25 s each on 16 vCPUs (AMD EPYC).", "r²SCAN single point, at the higher cutoff and on the finer mesh, in our DFT code, 2 runs (193 atoms): 271 to 272 s each on 16 vCPUs (AMD EPYC).", "relaxations in r²SCAN and then in HSE06, in our DFT code (73 atoms): 88 s on 16 vCPUs (AMD EPYC).", "elastic bands in r²SCAN and then in HSE06, with their ends' relaxations, in our DFT code (73 atoms): 307 s on 16 vCPUs (AMD EPYC).", "HSE06 single point, in our DFT code (73 atoms): 78 s on 16 vCPUs (AMD EPYC).", "r²SCAN single points that test a closed shell against spin-polarised states, in our DFT code (193 atoms): 567 s on 16 vCPUs (AMD EPYC).", "r²SCAN and HSE06 single points that test a closed shell against spin-polarised states, in our DFT code, 2 runs (73 atoms): 291 to 445 s each on 16 vCPUs (AMD EPYC)."]}